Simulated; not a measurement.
{"property": "XPS core-level shifts at a defect", "host": "wurtzite AlN", "formula": "AlN", "space_group": "P6_3mc", "defect": "Y on a site of Al next to Zr on a site of Al", "symbol": "Y_Al–Zr_Al(+1)", "charge": 1, "series": ["Core-level shifts of Zr in wurtzite AlN", "Core-level shifts of Y in wurtzite AlN", "Core-level shifts of the host's atoms around a guest on a site of Al next to Zr on a site of Al in wurtzite AlN"], "method": "Every value is calculated by DFT, and not measured, in the plane-wave PAW program VASP 6.6.1. The cell has 160 sites, on a lattice from r²SCAN in our DFT code, with one mean-value k-point, a cutoff of 410 eV and the PAW files Al_GW, N, Y_sv and Zr_sv. The start is the lowest state of this charge in an earlier search of many sites, shapes and spins, in r²SCAN and HSE06. Its relaxation is in the meta-GGA r²SCAN, as a closed shell. That state's bonds, charges and core levels are used to choose at most three atoms, within 5.5 Å of the defect. On that structure, r²SCAN, the screened hybrid HSE06 and the GGA PBEsol give each one's binding energy as the difference of two total energies (ΔSCF), without and with a whole core hole. Its electron leaves the cell, the valence electrons relax, and the atoms and the other core electrons are held. The hole has no spin, and there is no spin–orbit coupling. Such an energy holds a constant of the PAW file, so only its shift is given, from a reference in the same supercell. Our own code aligns each cell with the perfect one by its far atoms' core levels, and takes out the potential of a charged defect's images, as Kumagai and Oba's point charges (Phys. Rev. B 89, 195205) in the crystal's calculated static permittivity. Bader charges are from critic2, with the smooth valence density summed in the whole density's basins, so they can differ from all-electron ones. The warm-ups start from neutral atoms' density, which in a charged cell draws a harmless warning from VASP's mixer (BRMIX).", "definitions": "A positive shift is to a higher binding energy. It's that between two peaks of one sample, with one Fermi level, in the limit of few defects. A defect that moves the Fermi level also moves all the peaks together, which isn't counted. A charged defect's own potential is counted, with no screening by free carriers or by a nearby defect of the other sign. The initial-state part is from the Kohn–Sham core level in the ground state, and the screening part is the rest, which is negative where the electrons screen the hole better than at the reference. The final state is the one that an SCF with a closed shell reached, and there are no satellites, widths or intensities. Few atoms lie beside a dilute defect, so a shift doesn't show that its peak could be seen. A small v is a vacancy.", "lab_check": "This method missed its lab check, whose mark was a mean miss of 25%. On 36 shifts of a host's atom with one or two known bonds changed, r²SCAN's mean miss was 0.63 eV, or 56% of the measured shifts' mean size (59% in HSE06 and 52% in PBEsol). Of the 34 that were measured at 0.3 eV or more, it gave 33 the right sign and 1 almost no shift, but it gave the smaller shift of Si–H in silicon the wrong sign. All are lines of O, C, Si, Ge or As, so no metal's line was checked, and none was measured at a lone defect in a bulk crystal. They are of the same bond at a surface, at an interface or in a film, where its strain, screening and charge differ. Our shift was too large in 13 of the 14 where our defect was charged (mostly O–H), and too small in 15 of the 22 where it was neutral. On 6 shifts between two forms of a guest, mostly in heavily doped or implanted samples, r²SCAN's mean miss was 2.55 eV (89%), with every sign right. Most of that miss is from two shifts in SiO₂ between forms of opposite charge, which it made about 2.5 times too large.", "known_error": "In our tests in r²SCAN, a cell about twice as large moved 35 shifts at 16 charged defects by a mean 0.02 eV (1.5% of their mean size) and at most 0.08, and 12 shifts at 6 neutral ones by a mean 0.04 eV (6%) and at most 0.15, at a deep defect in silicon. A cutoff of 600 eV with harder PAW files for the light elements moved 20 shifts by a mean 0.01 eV (0.7%). Like atoms' core levels in the perfect cells differ by up to 0.04 eV, and mostly by under 0.01, so a shift of under 0.1 eV means little. Searching 61 defects again, with three times the random moves, found a lower state at 7 of their 183 stable charges (4%).", "lines": [{"line": "Zr 3d", "atom": "Zr1", "which": "the defect's own Zr", "neighbours_in_r²SCAN": "5 N at 2.03 to 2.76 Å", "Bader_charge_in_r²SCAN_e": 2.25, "against": "the line of Zr_Al(+1) in the same crystal", "shift_eV": {"r²SCAN": -0.2, "HSE06": -0.19, "PBEsol": -0.2}, "agreement_between_methods": "The three methods agree on the sign. They span 0.01 eV, or 5% of their mean size.", "parts_in_r²SCAN_eV": {"initial_state": -0.17, "screening": -0.03}, "alignment_and_images_included_in_r²SCAN_eV": 0.01, "reference_sites_in_r²SCAN": [{"neighbours": "5 N at 2.04 to 2.91 Å", "Bader_charge_e": 2.26}]}, {"line": "Y 3d", "atom": "Y2", "which": "the defect's own Y", "neighbours_in_r²SCAN": "5 N at 2.15 to 3.04 Å", "Bader_charge_in_r²SCAN_e": 1.95, "against": "the line of Y_Al(0) in the same crystal", "shift_eV": {"r²SCAN": 0.57, "HSE06": 0.57, "PBEsol": 0.55}, "agreement_between_methods": "The three methods agree on the sign. They span 0.02 eV, or 4% of their mean size.", "parts_in_r²SCAN_eV": {"initial_state": 0.6, "screening": -0.03}, "alignment_and_images_included_in_r²SCAN_eV": 0.48, "reference_sites_in_r²SCAN": [{"neighbours": "5 N at 2.16 to 2.92 Å", "Bader_charge_e": 1.95}]}, {"line": "N 1s", "atom": "N4", "which": "the N whose bonds the defect changes most, or one of several such, which is on or near a site of its own, 2.0 Å from the nearest part of the defect", "neighbours_in_r²SCAN": "2 Al at 1.87 to 1.88 Å, 1 Zr at 2.03 Å and 1 Y at 2.19 Å", "Bader_charge_in_r²SCAN_e": -2.06, "against": "the line of N in the perfect crystal", "shift_eV": {"r²SCAN": 0.24, "HSE06": 0.27, "PBEsol": 0.27}, "agreement_between_methods": "The three methods agree on the sign. They span 0.03 eV, or 12% of their mean size.", "parts_in_r²SCAN_eV": {"initial_state": 0.58, "screening": -0.34}, "alignment_and_images_included_in_r²SCAN_eV": 0.51, "reference_sites_in_r²SCAN": [{"neighbours": "4 Al at 1.89 to 1.90 Å", "Bader_charge_e": -2.4}]}], "structure_in_r²SCAN": {"shape": "One Zr lies on a 4-fold site of Al, with 5 N at 2.03 to 2.76 Å. One Y lies on a 4-fold site of Al, with 5 N at 2.15 to 3.04 Å. Those two atoms are 3.27 Å apart.", "largest_force_eV_per_Å": 0.03, "triplet_above_the_closed_shell_at_this_structure_and_k_point_eV": 4.56, "nearest_and_most_shifted_atoms": {"columns": "atom, x, y and z (Å from the defect's middle), Bader charge (e), and initial-state shift (eV; Al 2p, N 1s, Y 3d and Zr 3d) from its own site in the perfect crystal, or for one of the defect's own atoms from its reference", "rows": ["Zr1 0.818 0.478 -1.333 +2.25 -0.17", "Y2 -0.818 -0.478 1.333 +1.95 +0.60", "N3 2.498 -0.562 -1.809 -2.18 +0.65", "N4 0.990 0.576 0.692 -2.06 +0.58", "N5 0.768 2.457 -1.808 -2.19 +0.65", "N6 -0.939 -0.545 -1.701 -2.20 +1.01", "N7 -2.574 0.575 0.667 -2.27 -0.02", "N8 -0.795 -2.528 0.664 -2.27 -0.03", "N9 -0.792 -0.457 3.509 -2.28 +0.09", "N10 0.762 0.444 -4.089 -2.39 +1.13", "Al11 0.764 2.327 -3.702 +2.40 +0.57", "Al12 2.388 -0.503 -3.703 +2.40 +0.56", "Al13 -0.854 -0.492 -3.651 +2.39 +0.78", "Al14 3.952 0.433 -1.131 +2.40 +0.42", "Al15 2.359 3.216 -1.125 +2.40 +0.43", "Al16 -0.787 -2.281 3.919 +2.40 +0.29", "N17 2.309 -2.252 0.756 -2.40 +0.62", "N18 -0.793 3.126 0.754 -2.40 +0.58", "Al19 0.760 0.444 -6.076 +2.40 +0.70"]}, "references": {"Y_Al(0)": "One Y lies on a 4-fold site of Al, with 5 N at 2.16 to 2.92 Å.", "Zr_Al(+1)": "One Zr lies on a 4-fold site of Al, with 5 N at 2.04 to 2.91 Å."}, "primitive_cell_Å": ["3.1071 0.0000 0.0000", "-1.5536 2.6908 0.0000", "0.0000 0.0000 4.9789"], "supercell_matrix": [[-4, 0, 0], [1, -2, 2], [2, 5, 0]], "nearest_image_Å": 12.4}, "run_times": ["r²SCAN relaxation in VASP, with core levels and a triplet's single point, 3 runs (160 atoms): 414 to 799 s each on 16 vCPUs (AMD EPYC).", "r²SCAN relaxation of the perfect cell in VASP, with core levels (160 atoms): 205 s on 16 vCPUs (AMD EPYC).", "r²SCAN single point in VASP, and its Bader charges in critic2, 4 runs (160 atoms): 202 to 254 s each on 16 vCPUs (AMD EPYC, Intel Xeon).", "r²SCAN single points without a core hole and with each, in VASP, from a semilocal warm-up, 4 runs (160 atoms): 313 to 1,278 s each on 16 vCPUs (AMD EPYC).", "HSE06 single point without a core hole, in VASP, from a semilocal warm-up, 4 runs (160 atoms): 427 to 627 s each on 16 vCPUs (AMD EPYC, Intel Xeon).", "HSE06 single point with a core hole, in VASP, from a semilocal warm-up, 6 runs (160 atoms): 395 to 823 s each on 16 vCPUs (AMD EPYC, Intel Xeon).", "PBEsol single points without a core hole and with each, in VASP, from a semilocal warm-up, 4 runs (160 atoms): 100 to 355 s each on 16 vCPUs (AMD EPYC, Intel Xeon).", "PBEsol single point without a core hole, in VASP, from a semilocal warm-up (160 atoms): 59 s on 16 vCPUs (Intel Xeon)."]}